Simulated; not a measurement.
{"formula": "CdBeTe2", "space_group": "Pna2_1", "property": "band gap", "method": {"name": "HSE06, without phonons or spin–orbit coupling, but for the values that name the coupling", "program": "dft", "known_error": "In our tests on 150 semiconductors to which it gave 1 to 4 eV, HSE06 missed the measured gap by 0.3 eV on average, and was up to about 1 eV too narrow in ionic ones."}, "notes": ["The change that spin–orbit coupling makes to the gap is from HSE06 made self-consistent with it.", "In our tests on 16 gaps under 4 eV, HSE06 with the coupling was 0.2 eV narrower than measured on average, and it can be 1 eV narrower in an ionic crystal."], "structure": {"cell": {"a": 7.326, "b": 8.611, "c": 7.044}, "sites": [["Cd", "4a", 0.0871, 0.1232, 0], ["Be", "4a", 0.0735, 0.6261, 0.0023], ["Te", "4a", 0.0592, 0.6021, 0.6542], ["Te", "4a", 0.1062, 0.1479, 0.602]], "relaxed_in": "r²SCAN+rVV10", "starting_structure": "a calculated one from the Alexandria database"}, "values": {"band_gap_eV": 2.73, "gap_type": "direct", "valence_top_at": "Γ", "conduction_bottom_at": "Γ", "least_direct_gap_eV": 2.73, "band_gap_with_spin_orbit_eV": 2.41, "least_direct_gap_with_spin_orbit_eV": 2.41}, "ground_state": {"method": "r²SCAN+rVV10", "program": "dft", "energy_above_hull_meV_per_atom": 18, "band_gap_eV": 2.3, "band_gap_with_spin_orbit_eV": 2.02, "magnetic_order": "none"}, "run_times": {"this_property": ["HSE06 single point with band energies (16 atoms, 24 k-points, bands at 4 k-points): 49 s on 16 vCPUs (AMD EPYC).", "HSE06 single point (16 atoms, 8 k-points): 11 s on 16 vCPUs (AMD EPYC).", "HSE06+SOC single point (16 atoms, 8 k-points): 93 s on 16 vCPUs (AMD EPYC).", "Together these used 41 vCPU-minutes."]}}